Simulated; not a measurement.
{"formula": "CaY2Pd", "space_group": "P4/mmm", "property": "plasma frequency and Fermi velocity", "method": {"name": "r²SCAN", "program": "The DFT code and BoltzTraP2 26.3.1", "known_error": "In our tests on 28 metals, its plasma frequencies missed the measured ones by 13% in the median and were mostly too high, most of all in the magnets Fe and FeSn, at 1.7 and 2.6 times the measured."}, "notes": ["BoltzTraP2 interpolated the bands from 168 irreducible k-points. The sums over the Fermi surface are at 300 K, without spin–orbit coupling. The plasma frequency is Drude's, unscreened. All electrons are taken to have one mean free path λ, which isn't calculated. Correlations that make electrons heavier are left out."], "structure": {"cell": {"a": 3.553, "c": 9.396}, "sites": [["Ca", "1a", 0, 0, 0], ["Y", "2h", 0.5, 0.5, 0.3232], ["Pd", "1b", 0, 0, 0.5]], "relaxed_in": "r²SCAN", "starting_structure": "a calculated one from the Alexandria database"}, "values": {"plasma_frequency_eV": 3.96, "rms_fermi_velocity_1e5_m_per_s": 4.47, "resistivity_times_mean_free_path_1e-16_ohm_m2": 15.2, "lowest_plasma_frequency_eV": 3.7, "highest_plasma_frequency_eV": 4.44, "resistivity_times_mean_free_path_along_best_axis_1e-16_ohm_m2": 12.9, "resistivity_times_mean_free_path_along_worst_axis_1e-16_ohm_m2": 16.7}, "ground_state": {"method": "r²SCAN", "program": "dft", "energy_above_hull_meV_per_atom": 96, "magnetic_order": "none"}, "notes_on_the_results": {"notes": ["The plasma frequency is 3.70 eV in the ab plane and 4.44 along c, with a root mean square of 3.96. On their own k-mesh, these sums have 0.89 states per eV and atom at the Fermi level.", "The resistivity times λ is 16.7 × 10⁻¹⁶ Ω m² in the ab plane and 12.9 along c, with a harmonic mean of 15.2."]}, "run_times": {"this_property": ["r²SCAN single point with band energies, 3 runs (4 atoms, 384 k-points): from 5 s (bands at 72 k-points) to 8 s (bands at 320 k-points) on 4 vCPUs (AMD EPYC), summing to 19 s.", "BoltzTraP2, band interpolation and Boltzmann transport, 2 runs (4 atoms, 5 bands): 8 s (72 irreducible k-points) and 8 s (168 irreducible k-points) on 4 vCPUs (AMD EPYC).", "Together these used 2.3 vCPU-minutes."]}}